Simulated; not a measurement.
{"material": "amorphous SiO₂/largely crystalline HfO₂ with an oxide layer of 75% La and 25% B", "family": "dipole layers between amorphous silica and largely crystalline hafnia", "design": {"dopant": "B", "codopant": "La", "share": 75}, "added_cations_1e14_per_cm2": {"B": 1.81, "La": 5.44}, "method": "Learned potentials made this structure. NEP89 quenched the two films, and PET-MAD relaxed them, and then, with every mass set to 25 u, melted the middle of the stack at 5000 K, held it at 3200 K for 4.5 ps, cooled it to 1400 K in 9 ps and then to 100 K, and relaxed it. r²SCAN at 500 eV (PAW, Γ point, dipole correction) then relaxed it for up to 12 steps, towards 0.12 eV/Å. Atoms tagged 0 stayed where the potentials put them, and those tagged 2 moved as one body. The undoped stacks' and crystalline oxides' values were calculated beforehand in the DFT code, with the same PAW files. A threshold shift is the vacuum step of a blank, which is the same stack with a layer of HfO₂, less this stack's.", "check_against_measurements": "This method missed its check: for six elements, differences between mean shifts were 0.32 V off, where 0.25 was allowed and predicting no change gives 0.44. That supports a large change's direction, and not its size. The other quantities are unchecked.", "limits": "There is no silicon channel, gate metal or fixed charge, and the layer was put at the interface by hand. The potentials have no explicit long-range electrostatics. PET-MAD's energies favour large dipoles more than r²SCAN's do, so it probably exaggerates differences between layers. The slab's free faces can set its gap. The melt's height is fixed by an assumed volume for each oxide, which the added thickness mostly repeats.", "note": "This is one small glass. Its step scatters from glass to glass by 0.6 to 1.2 V, depending on the layer, so only the mean of many is a prediction. A state's shares are as the DFT code divides it among the atoms, and another division would give other shares.", "zero_of_the_shifts": "The blank only adds HfO₂ to HfO₂, which should shift nothing, yet its vacuum step lies 0.26 ± 0.05 V from that of the stack with no layer, for an unknown cause. So the zero of these shifts is unsure by about that much, and those from the blank were mostly more negative than the measured ones.", "threshold_shift_of_all_cells_V": {"mean": -0.609, "standard_error": 0.068, "cells": 127, "mean_from_the_stack_with_no_layer": -0.345}, "r2SCAN": {"vacuum_step_hafnia_less_silica_eV": -0.23, "slab_gap_eV": 3.949, "highest_filled_state_shares": {"Si": 0.01, "O": 0.94, "Hf": 0.05, "La": 0.0, "B": 0.0}, "lowest_empty_state_shares": {"Si": 0.13, "O": 0.45, "Hf": 0.01, "La": 0.4, "B": 0.0}, "threshold_shift_V": -1.912, "largest_force_left_eV_per_angstrom": 0.11, "dopants": {"B": {"effective_coordination_number": 2.96, "oxygen_bond_angstrom": 1.376, "share_of_its_oxygens_on_Si": 0.5, "share_of_its_oxygens_on_Hf": 0.33}, "La": {"effective_coordination_number": 5.85, "oxygen_bond_angstrom": 2.454, "share_of_its_oxygens_on_Si": 0.62, "share_of_its_oxygens_on_Hf": 0.55}}, "Si_O_Si_bridges": 39, "oxygens_on_one_Si": 18, "O_O_bonds": 0}, "structure_from_the_learned_potentials": {"cell_angstrom": [10.5, 10.5, 29.0], "elements": "Si Si O O O Si O Si Si O O Si O O Si O O O O O O Si O O Si Si Si Si O O O Si O O O O Si O Si O O O O O Si O O O Si O O Si O Si O O Si O O O Si O Si O O O O O Si O Si O Hf O Hf O O O O O O O O O Hf Hf Hf Hf O O O O O O O Hf Hf Hf O O O O O Hf Hf O O O O Hf O Hf O O O Hf O Hf Hf O Hf O O Hf O O O O Hf Hf Hf O Hf O O O O O Hf O Hf O O O La La La O B O O O La O O B O O La O O O La O", "tags": "11010011101110000100101101000010011000100000001101111100010111110011101111111111112121212122211211222122222122221212212212121221212111212111122211111111111111111111", "positions_angstrom": [[8.642, 8.08, 12.874], [5.684, 7.504, 9.375], [6.332, 1.3, 5.081], [5.099, 5.537, 13.055], [5.314, 8.679, 8.289], [4.929, 1.329, 5.935], [3.134, 0.544, 12.059], [8.101, 4.057, 10.513], [6.785, 1.464, 11.602], [9.841, 3.925, 6.808], [6.726, 1.452, 13.186], [7.411, 8.837, 17.499], [9.469, 4.606, 11.254], [1.359, 10.039, 5.328], [8.41, 9.022, 7.275], [3.289, 8.158, 5.508], [5.456, 6.79, 6.304], [9.738, 7.396, 13.814], [3.045, 9.826, 7.521], [9.927, 9.384, 6.846], [4.369, 6.602, 9.921], [8.284, 3.799, 7.27], [2.961, 2.305, 9.958], [7.855, 2.572, 11.072], [10.483, 0.13, 5.973], [3.348, 9.759, 13.076], [7.74, 1.018, 5.856], [6.879, 6.454, 6.999], [4.402, 2.863, 6.015], [0.426, 1.409, 6.843], [8.943, 8.408, 11.296], [3.821, 6.833, 6.287], [3.861, 0.31, 5.245], [6.941, 5.035, 11.15], [0.688, 0.609, 17.922], [8.003, 7.577, 6.67], [0.567, 2.962, 7.234], [3.082, 6.84, 7.766], [1.703, 3.326, 9.969], [7.867, 2.301, 6.842], [8.279, 9.181, 8.867], [9.19, 0.723, 5.102], [6.716, 6.516, 8.618], [3.444, 5.372, 5.661], [4.472, 10.071, 8.294], [1.948, 3.514, 6.66], [1.37, 2.079, 15.689], [4.134, 10.426, 9.803], [2.856, 9.693, 5.89], [8.038, 9.411, 13.507], [7.44, 4.599, 13.818], [3.364, 5.731, 8.928], [6.458, 8.191, 10.578], [0.74, 0.71, 16.29], [8.104, 3.951, 8.862], [0.556, 2.949, 8.853], [3.469, 4.04, 6.61], [8.391, 8.938, 16.145], [7.447, 10.14, 6.637], [5.637, 2.773, 20.232], [6.699, 5.51, 12.707], [4.474, 8.662, 12.589], [0.143, 4.14, 12.308], [2.057, 8.784, 13.248], [3.98, 4.497, 8.115], [5.157, 0.792, 7.469], [2.237, 4.964, 9.855], [5.298, 1.864, 11.039], [3.858, 1.198, 10.766], [7.414, 4.981, 6.574], [7.791, 9.142, 10.409], [7.317, 0.093, 10.891], [7.724, 6.681, 19.78], [8.64, 4.027, 16.504], [7.674, 0.945, 19.828], [3.398, 3.591, 14.272], [7.353, 0.489, 15.664], [5.532, 3.687, 16.266], [4.453, 5.1, 18.816], [2.883, 6.262, 14.672], [9.633, 5.654, 19.143], [9.313, 2.834, 20.261], [2.325, 9.669, 23.91], [5.844, 7.494, 20.135], [2.323, 2.985, 22.385], [2.498, 3.991, 18.549], [5.822, 8.234, 22.39], [2.085, 9.495, 18.35], [4.073, 6.83, 21.904], [7.528, 2.329, 18.319], [9.324, 9.665, 23.915], [7.572, 9.352, 22.098], [2.322, 1.609, 23.857], [5.831, 9.034, 17.023], [2.098, 5.675, 19.542], [4.075, 0.319, 23.482], [1.481, 4.276, 14.907], [9.086, 3.836, 18.469], [2.323, 6.859, 23.86], [0.573, 9.352, 22.094], [0.576, 6.831, 21.903], [7.264, 4.857, 19.067], [0.573, 4.102, 22.092], [5.823, 2.986, 22.385], [7.574, 0.318, 23.483], [2.321, 4.417, 23.911], [7.571, 6.832, 21.904], [2.753, 4.406, 16.585], [4.072, 1.581, 21.901], [7.574, 5.569, 23.483], [0.576, 1.58, 21.899], [9.323, 2.984, 22.384], [9.281, 7.909, 20.303], [5.824, 4.413, 23.914], [5.77, 0.155, 20.002], [4.073, 5.569, 23.485], [7.574, 1.58, 21.9], [4.563, 5.162, 15.161], [0.574, 5.568, 23.482], [9.324, 6.856, 23.857], [0.525, 1.564, 19.806], [4.074, 4.103, 22.096], [9.555, 0.323, 20.111], [9.323, 8.234, 22.389], [2.285, 0.27, 19.876], [4.076, 9.355, 22.093], [9.323, 1.604, 23.853], [0.571, 3.231, 18.366], [2.324, 8.235, 22.387], [4.168, 1.229, 19.855], [0.574, 0.319, 23.481], [2.327, 8.132, 20.188], [3.968, 6.815, 19.739], [1.742, 9.922, 16.145], [5.823, 9.663, 23.919], [4.007, 2.475, 18.181], [9.324, 4.415, 23.912], [2.379, 2.802, 20.264], [5.841, 3.606, 18.373], [7.647, 7.291, 17.851], [0.516, 6.995, 19.701], [5.824, 1.603, 23.852], [7.574, 4.103, 22.095], [5.82, 6.854, 23.86], [6.035, 8.974, 14.404], [8.158, 2.506, 14.682], [8.325, 6.081, 15.599], [1.047, 3.13, 11.406], [8.486, 10.302, 15.77], [0.295, 5.641, 15.711], [7.827, 9.922, 18.519], [5.911, 6.618, 15.434], [3.098, 6.674, 12.37], [3.848, 8.106, 18.061], [9.737, 0.446, 15.634], [4.626, 9.18, 17.654], [7.329, 7.02, 12.957], [4.018, 10.371, 14.436], [1.081, 7.771, 15.244], [0.8, 8.0, 17.984], [3.983, 10.383, 17.776], [1.184, 5.259, 12.883], [3.876, 1.861, 15.72], [10.266, 3.411, 13.711]]}, "structure_after_r2SCAN": {"cell_angstrom": [10.5, 10.5, 29.0], "elements": "Si Si O O O Si O Si Si O O Si O O Si O O O O O O Si O O Si Si Si Si O O O Si O O O O Si O Si O O O O O Si O O O Si O O Si O Si O O Si O O O Si O Si O O O O O Si O Si O Hf O Hf O O O O O O O O O Hf Hf Hf Hf O O O O O O O Hf Hf Hf O O O O O Hf Hf O O O O Hf O Hf O O O Hf O Hf Hf O Hf O O Hf O O O O Hf Hf Hf O Hf O O O O O Hf O Hf O O O La La La O B O O O La O O B O O La O O O La O", "tags": "11010011101110000100101101000010011000100000001101111100010111110011101111111111112121212122211211222122222122221212212212121221212111212111122211111111111111111111", "positions_angstrom": [[8.607, 8.231, 12.865], [5.698, 7.514, 9.38], [6.332, 1.3, 5.081], [5.019, 5.73, 12.949], [5.314, 8.679, 8.289], [4.929, 1.329, 5.935], [3.071, 0.704, 12.003], [8.07, 4.145, 10.504], [6.738, 1.534, 11.556], [9.841, 3.925, 6.808], [6.618, 1.466, 13.133], [7.244, 9.073, 17.427], [9.46, 4.708, 11.17], [1.359, 10.039, 5.328], [8.41, 9.022, 7.275], [3.289, 8.158, 5.508], [5.456, 6.79, 6.304], [9.69, 7.558, 13.821], [3.045, 9.826, 7.521], [9.927, 9.384, 6.846], [4.38, 6.614, 9.91], [8.284, 3.799, 7.27], [2.948, 2.371, 9.89], [7.82, 2.686, 11.14], [10.483, 0.13, 5.973], [3.265, 9.939, 13.042], [7.74, 1.018, 5.856], [6.879, 6.454, 6.999], [4.402, 2.863, 6.015], [0.426, 1.409, 6.843], [8.944, 8.53, 11.29], [3.821, 6.833, 6.287], [3.861, 0.31, 5.245], [6.923, 5.162, 11.104], [0.515, 0.843, 17.846], [8.003, 7.577, 6.67], [0.567, 2.962, 7.234], [3.082, 6.84, 7.766], [1.684, 3.37, 9.961], [7.867, 2.301, 6.842], [8.279, 9.181, 8.867], [9.19, 0.723, 5.102], [6.716, 6.516, 8.618], [3.444, 5.372, 5.661], [4.472, 10.071, 8.294], [1.948, 3.514, 6.66], [1.257, 2.313, 15.635], [4.107, 10.462, 9.788], [2.856, 9.693, 5.89], [8.007, 9.575, 13.462], [7.314, 4.756, 13.767], [3.372, 5.736, 8.928], [6.453, 8.247, 10.568], [0.623, 0.938, 16.223], [8.104, 3.951, 8.862], [0.556, 2.949, 8.853], [3.469, 4.04, 6.61], [8.271, 9.172, 16.108], [7.447, 10.14, 6.637], [5.471, 3.034, 20.155], [6.622, 5.684, 12.643], [4.387, 8.854, 12.528], [0.114, 4.259, 12.245], [1.966, 8.976, 13.205], [3.98, 4.497, 8.115], [5.157, 0.792, 7.469], [2.204, 5.008, 9.816], [5.283, 1.945, 10.934], [3.839, 1.276, 10.705], [7.414, 4.981, 6.574], [7.774, 9.218, 10.399], [7.294, 0.194, 10.793], [7.56, 6.932, 19.696], [8.51, 4.219, 16.415], [7.491, 1.192, 19.763], [3.311, 3.793, 14.207], [7.267, 0.725, 15.632], [5.417, 3.894, 16.193], [4.3, 5.35, 18.752], [2.807, 6.48, 14.599], [9.477, 5.925, 18.992], [9.162, 3.116, 20.184], [2.153, 9.942, 23.824], [5.676, 7.748, 20.038], [2.15, 3.258, 22.299], [2.354, 4.245, 18.482], [5.65, 8.507, 22.304], [1.941, 9.752, 18.292], [3.901, 7.104, 21.818], [7.366, 2.571, 18.261], [9.152, 9.939, 23.829], [7.4, 9.626, 22.012], [2.15, 1.882, 23.771], [5.674, 9.274, 16.91], [1.937, 5.94, 19.45], [3.903, 0.593, 23.396], [1.386, 4.459, 14.854], [8.937, 4.077, 18.394], [2.151, 7.133, 23.774], [0.401, 9.626, 22.008], [0.404, 7.105, 21.817], [7.116, 5.105, 18.982], [0.401, 4.376, 22.006], [5.651, 3.259, 22.299], [7.402, 0.592, 23.397], [2.148, 4.691, 23.825], [7.399, 7.106, 21.818], [2.664, 4.633, 16.508], [3.9, 1.855, 21.815], [7.401, 5.842, 23.397], [0.403, 1.854, 21.813], [9.151, 3.258, 22.298], [9.117, 8.154, 20.214], [5.652, 4.687, 23.828], [5.596, 0.41, 19.975], [3.9, 5.842, 23.399], [7.402, 1.854, 21.814], [4.476, 5.366, 15.082], [0.402, 5.842, 23.396], [9.151, 7.129, 23.771], [0.359, 1.824, 19.722], [3.901, 4.376, 22.01], [9.378, 0.6, 20.029], [9.151, 8.508, 22.303], [2.115, 0.542, 19.801], [3.904, 9.629, 22.007], [9.151, 1.878, 23.767], [0.426, 3.483, 18.284], [2.152, 8.509, 22.301], [4.003, 1.483, 19.786], [0.402, 0.593, 23.395], [2.161, 8.406, 20.091], [3.804, 7.07, 19.646], [1.655, 10.179, 16.087], [5.65, 9.936, 23.833], [3.856, 2.72, 18.106], [9.152, 4.689, 23.826], [2.226, 3.071, 20.184], [5.689, 3.855, 18.306], [7.46, 7.521, 17.765], [0.35, 7.248, 19.605], [5.652, 1.876, 23.766], [7.402, 4.376, 22.009], [5.648, 7.128, 23.774], [5.967, 9.205, 14.323], [8.062, 2.685, 14.591], [8.22, 6.281, 15.552], [1.026, 3.206, 11.398], [8.393, 10.524, 15.723], [0.222, 5.826, 15.662], [7.618, 10.132, 18.485], [5.812, 6.828, 15.338], [2.991, 6.88, 12.318], [3.692, 8.33, 17.942], [9.644, 0.647, 15.537], [4.474, 9.41, 17.561], [7.299, 7.169, 12.915], [3.928, 10.555, 14.398], [1.025, 7.966, 15.258], [0.663, 8.249, 17.886], [3.855, 10.618, 17.74], [1.133, 5.398, 12.797], [3.764, 2.078, 15.685], [10.177, 3.576, 13.647]]}, "run_times": ["melt and quench of 2 cells with the learned potential PET-MAD, 64 runs (164 atoms): 2,073 to 5,187 s each on 4 vCPUs (AMD EPYC, Intel Xeon).", "r²SCAN relaxation, 127 runs (164 atoms): 141 to 1,256 s each on 16 vCPUs (AMD EPYC, Intel Xeon).", "HSE06 single point, 4 runs (164 atoms): 614 to 1,033 s each on 16 vCPUs (Intel Xeon)."]}